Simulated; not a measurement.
{"formula": "MnNi", "space_group": "Pm-3m", "property": "Bader charges", "method": {"name": "r²SCAN, with Bader's analysis of the density", "program": "our DFT code", "known_error": "In our tests on over 100 crystals, our DFT code's and VASP's mean charges of an element differed by 0.01 e in the median, and by about 0.3 e at most, in perchlorates, where our DFT code's match a calculation with all the electrons."}, "notes": ["A Bader charge is not an oxidation state: in a salt it's usually smaller, and in an alloy it also counts how the atoms share the space.", "Our own script averages the atoms' charges, and gives any maximum of the density on a bond between two like atoms of a non-metal or metalloid to those atoms.", "Electrons between the atoms, as in an electride, count as an atom's unless the density has a maximum there.", "The remaining notes are on the crystal's structure and ground state.", "r²SCAN can give a metal moments that are too large, or that the real one lacks, and can choose the wrong order.", "r²SCAN's large moments on Mn made several metals' volumes over 5% too large in our tests."], "values": {"mean_charges_e": {"Mn": 0.59, "Ni": -0.59}, "mean_basin_volumes_Å3": {"Mn": 11.2, "Ni": 13.7}}, "structure": {"cell": {"a": 2.921}, "sites": [["Mn", "1a", 0, 0, 0], ["Ni", "1b", 0.5, 0.5, 0.5]], "relaxed_in": "r²SCAN", "starting_structure": "a calculated one from the Materials Project"}, "ground_state": {"method": "r²SCAN", "program": "our DFT code", "energy_above_hull_meV_per_atom": 0, "magnetic_order": "ferromagnetic"}, "run_times": {"this_property": ["Our DFT code, r²SCAN single point with Bader charges (2 atoms, 8,788 k-points, spin-polarised): 24 s on 4 vCPUs (Intel Xeon)."]}}